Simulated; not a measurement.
{"formula": "BaAu2Se2", "space_group": "I4_1/amd", "property": "band gap", "method": {"name": "HSE06, without phonons or spin–orbit coupling, but for the values that name the coupling", "program": "dft", "known_error": "In our tests on 150 semiconductors to which it gave 1 to 4 eV, HSE06 missed the measured gap by 0.3 eV on average, and was up to about 1 eV too narrow in ionic ones."}, "notes": ["The change that spin–orbit coupling makes to the gap is from HSE06 made self-consistent with it.", "In our tests on 16 gaps under 4 eV, HSE06 with the coupling was 0.2 eV narrower than measured on average, and it can be 1 eV narrower in an ionic crystal.", "Coordinates of k are in the reciprocal axes of the conventional cell."], "values": {"band_gap_eV": 2.23, "gap_type": "direct", "valence_top_at": "zone-boundary point k = (0, 0, 1)", "conduction_bottom_at": "zone-boundary point k = (0, 0, 1)", "least_direct_gap_eV": 2.23, "band_gap_with_spin_orbit_eV": 2.14, "gap_type_with_spin_orbit": "indirect, but nearly direct", "least_direct_gap_with_spin_orbit_eV": 2.15}, "structure": {"origin_choice": 2, "cell": {"a": 6.562, "c": 13.436}, "sites": [["Ba", "4a", 0, 0.75, 0.125], ["Au", "8d", 0, 0, 0.5], ["Se", "8e", 0, 0.25, 0.1169]], "relaxed_in": "r²SCAN+rVV10", "starting_structure": "a calculated one, made by putting other elements into a structure from the Materials Project or the Crystallography Open Database and relaxing it with the learned potential PET-OMat"}, "ground_state": {"method": "r²SCAN+rVV10", "program": "dft", "energy_above_hull_meV_per_atom": 22, "band_gap_eV": 1.62, "band_gap_with_spin_orbit_eV": 1.54, "magnetic_order": "none"}, "run_times": {"this_property": ["HSE06 single point with band energies (10 atoms, 32 k-points, bands at 1 k-point): 23 s on 16 vCPUs (AMD EPYC).", "HSE06 single point (10 atoms, 16 k-points): 12 s on 16 vCPUs (AMD EPYC).", "HSE06+SOC single point (10 atoms, 16 k-points): 46 s on 16 vCPUs (AMD EPYC).", "Together these used 22 vCPU-minutes."]}}